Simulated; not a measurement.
{"formula": "ThAuSi", "space_group": "P-6m2", "property": "surface energy and work function", "of": {"face": "(1 0 -1 1)", "terminations": ["Au, with Th at 0.46 Å beneath it as cut", "Si, with Th at 0.46 Å beneath it as cut"]}, "method": {"name": "r²SCAN on a slab", "program": "dft", "known_error": "In our r²SCAN tests, work functions were 0.2 eV too low on average and up to 0.7 (37 faces of 16 crystals), and five elements' mean surface energies within 21% of measurement; compounds' are untested."}, "notes": ["The surface stress is rough: in our test on one face of a metal, it went from 0.8 to 1.9 N/m with the mesh and the thickness.", "The cut breaks 12.5 Th–Au (3.25 Å), 12.5 Th–Si (3.25 Å) and 4.2 Au–Si (2.47 Å) bonds per nm², for the two new faces together.", "The slab's two sides differ, so its energy and stress are their means, and any pair of numbers is in the order of the terminations.", "The slab is bare and stoichiometric. A learned potential (PET-OMat) chose its cut and starting positions, from which r²SCAN relaxed it, with its middle held. A reconstruction may have been missed, and no other thickness was tried.", "The values leave out spin–orbit coupling."], "values": {"mean_surface_energy_J_per_m2": 1.25, "work_function_eV": [3.4, 3.83], "mean_tensile_surface_stress_averaged_over_directions_N_per_m": 0.7, "outer_atoms_move_out_from_slab_middle_A": [{"Au": -0.34}, {"Si": -0.23}]}, "structure": {"cell": {"a": 4.285, "c": 4.202}, "sites": [["Th", "1a", 0, 0, 0], ["Au", "1d", "1/3", "2/3", 0.5], ["Si", "1f", "2/3", "1/3", 0.5]], "relaxed_in": "r²SCAN", "starting_structure": "a measured one from the Crystallography Open Database", "slab": {"atoms": 18, "thickness_A": 16.7, "surface_cell": {"a": 4.29, "b": 6.0, "gamma": 69.1}}}, "ground_state": {"method": "r²SCAN", "program": "dft", "energy_above_hull_meV_per_atom": 0, "magnetic_order": "none"}, "run_times": {"this_property": ["The learned potential PET-OMat, first guess at the structure, which DFT may not use (3 atoms): 13 s on 4 vCPUs (AMD EPYC).", "The learned potential PET-OMat, screening and relaxations of candidate slabs, 3 runs (at most 112 atoms): from 15 s (1 face) to 71 s (12 faces) on 16 vCPUs (Intel Xeon), summing to 1.8 min.", "r²SCAN relaxation in a fixed cell (18 atoms, 81 k-points, cell with vacuum, 5 steps): 2.7 min on 4 vCPUs (Intel Xeon 6975P-C).", "r²SCAN relaxation in a fixed cell, 4 runs (cell with vacuum): from 30 s (12 atoms, 81 k-points, 7 steps) to 99 s (24 atoms, 45 k-points, 10 steps) on 16 vCPUs (Intel Xeon), summing to 4.5 min.", "r²SCAN single point, 4 runs: from 12 s (3 atoms, 2,704 k-points) to 3.2 min (18 atoms, 169 k-points, cell with vacuum) on 4 vCPUs (Intel Xeon), summing to 6.9 min.", "r²SCAN single point, 5 runs: from 20 s (6 atoms, 1,664 k-points) to 88 s (24 atoms, 91 k-points, cell with vacuum) on 16 vCPUs (Intel Xeon), summing to 4.5 min.", "Together these used 3.5 vCPU-hours.", "These runs were for 5 cuts of its faces together."]}}